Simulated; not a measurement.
{"formula": "PbBi2Ta2O9", "space_group": "Cmcm", "property": "effective masses", "method": {"name": "r²SCAN without spin–orbit coupling or phonons, as the bare bands' conductivity masses, averaged over each edge's carriers at 300 K", "program": "The DFT code and BoltzTraP2 26.3.1", "known_error": "In our tests against HSE06 with spin–orbit coupling, r²SCAN's mean masses were 8% off for the electrons of 12 semiconductors and 13% off for the holes of nine, which were mostly too light."}, "notes": ["A carrier's mass is the harmonic mean over directions.", "The distance to the next band is the least at one k-point, among the states within 0.1 eV of the edge.", "Spin–orbit coupling on its heavy atoms can change the masses markedly.", "Values are capped at 50 mₑ. A heavier mass is only rough, and the interpolation's noise can make it far too light.", "Coordinates of k are in the reciprocal axes of the conventional cell."], "caution": "The crystal's structure or ground state is in some doubt; see the notes after the results.", "values": {"electron_mass_mₑ": 0.52, "electron_masses_by_direction_mₑ": {"along b": 0.34, "along c": 0.36, "along a": 22}, "electron_density_of_states_mass_mₑ": 1.0, "effective_density_of_conduction_states_at_300_K_per_cm3": 2.7e+19, "conduction_bottom_at": "zone-boundary point k = (1, 0, 0)", "distance_to_the_next_conduction_band_eV": 0.01, "hole_mass_mₑ": 1.3, "hole_masses_by_direction_mₑ": {"along c": 0.65, "along b": 1.2, "along a": "over 50"}, "hole_density_of_states_mass_mₑ": 3.3, "effective_density_of_valence_states_at_300_K_per_cm3": 1.5e+20, "valence_top_at": "zone-boundary point k = (0.5, 0.5, 0.5)", "distance_to_the_next_valence_band_eV": 0.0}, "structure": {"cell": {"a": 24.987, "b": 5.56, "c": 5.551}, "sites": [["Pb", "4c", 0, 0.2487, 0.25], ["Bi", "8g", 0.2004, 0.2902, 0.25], ["Ta", "8g", 0.0855, 0.7484, 0.25], ["O", "4c", 0, 0.7938, 0.25], ["O", "8e", 0.0876, 0, 0], ["O", "8e", 0.2493, 0, 0], ["O", "8e", 0.4304, 0, 0], ["O", "8g", 0.1587, 0.6751, 0.25]], "relaxed_in": "r²SCAN", "starting_structure": "a calculated one from the Materials Cloud three-dimensional crystals database, as copied in the data set Massive Atomic Diversity"}, "ground_state": {"method": "r²SCAN", "program": "dft", "energy_above_hull_meV_per_atom": 12, "magnetic_order": "none"}, "notes_on_the_results": {"notes": ["Holes, whose edge lies at the zone-boundary point k = (0.5, 0.5, 0.5): 0.65 mₑ along c, 1.24 along b and 1700 along a, with a harmonic mean of 1.28. Their density-of-states mass, with all bands and valleys, is 3.31 mₑ. Two bands meet at the edge, to within 5 meV.", "The remaining notes are on the crystal's structure and ground state.", "Another structure of this formula, one built by analogy with a form of PbBi₂Nb₂O₉, in space group Cmc2_1, lies 6 meV per atom below the crystal.", "Without spin–orbit coupling, a wide gap in r²SCAN of an oxide of Bi is typically within about 10% of the measured edge of absorption."]}, "run_times": {"this_property": ["r²SCAN single point with band energies, 6 runs (28 atoms, 32 k-points): from 11 s (bands at 35 k-points) to 59 s (bands at 320 k-points) on 16 vCPUs (AMD EPYC), summing to 3.7 min.", "r²SCAN single point with band energies (28 atoms, 32 k-points, bands at 1 k-point): 21 s on 4 vCPUs (AMD EPYC).", "BoltzTraP2, band interpolation and Boltzmann transport (28 atoms, 5 bands, 576 irreducible k-points): 14 s on 4 vCPUs (AMD EPYC).", "Together these used 62 vCPU-minutes."]}}